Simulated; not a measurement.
{"formula": "FeCo2ZnC", "space_group": "C2/m", "property": "band gap", "method": {"name": "HSE06, without phonons or spin–orbit coupling", "program": "our DFT code", "known_error": "In our tests HSE06 closed several narrow gaps, of up to 0.3 eV, and an optical one of 0.75 eV. A zero can also be false where the real crystal has a lower symmetry."}, "notes": ["The remaining notes are on the crystal's structure and ground state.", "r²SCAN puts the magnetic metals Cr, Fe and Co too low in energy beside many of their compounds, so one that has been made can seem unstable, most of all where that element is among its competing phases.", "r²SCAN can give a metal moments that are too large, or that the real one lacks, and can choose the wrong order."], "caution": "The crystal's structure or ground state is in some doubt; see the notes after the results.", "values": {"band_gap_eV": 0.0}, "structure": {"cell": {"a": 5.321, "b": 5.383, "c": 3.795, "beta": 93.31}, "sites": [["Fe", "2a", 0, 0, 0], ["Co", "4f", 0.25, 0.25, 0.5], ["Zn", "2b", 0, 0.5, 0], ["C", "2c", 0, 0, 0.5]], "relaxed_in": "r²SCAN", "starting_structure": "a calculated one from the Alexandria database"}, "ground_state": {"method": "r²SCAN", "program": "our DFT code", "energy_above_hull_meV_per_atom": 211, "band_gap_eV": 0.0, "magnetic_order": "antiferromagnetic", "kind_of_order_is_decided_in_this_method": false}, "repeats": [{"of": "relaxation and ground state", "report": ["VASP relaxed FeCo₂ZnC again in r²SCAN, from our DFT code's structure but with its own starting spins, with VASP's own PAW files and energies of the elements. Our DFT code's values are in brackets.", "It has space group C2/m, with a = 5.325 Å (5.321 Å), b = 5.385 Å (5.383 Å), c = 3.796 Å (3.795 Å), β = 93.47° (93.31°).", "Formation energy: 0.100 eV per atom (0.100).", "Volume: 10.86 Å³ per atom (10.85).", "Gap in r²SCAN: 0.00 eV (0.00).", "Net moment: 0.00 μB per formula unit (0.00).", "Largest site moment: 2.20 μB (2.20).", "Magnetism: antiferromagnetic, with no net moment. Spins are parallel out to 2.62 Å, and opposed in all of the Co–Co pairs at 2.66 Å and in none at 2.69 Å. The moments within atomic spheres, whose radii are about 0.4 of each atom's shortest bond and so grow with it, are Fe ±2.20, Co ±1.40 μB.", "This is the lowest state found from 21 collinear starts (one more did not converge). On the structure relaxed from parallel spins, rougher runs with fewer k-points give the states these energies in meV per Fe or Co atom, by the share of pairs that are opposed: parallel, 0; this order (half of Co–Co at 2.65 Å, half of Co–Fe at 2.67 Å, all of Fe–Fe at 3.75 Å and all at 3.80 Å), +11.7; none of Co–Co at 2.65 Å, half of Co–Fe at 2.67 Å, all of Fe–Fe at 3.75 Å and all at 3.80 Å, +25; all of Co–Co at 2.65 Å, half of Co–Fe at 2.67 Å, all of Fe–Fe at 3.75 Å and all at 3.80 Å, +32; Co opposed to Fe (none of Co–Co at 2.65 Å, all of Co–Fe at 2.67 Å, none of Fe–Fe at 3.75 Å and none at 3.80 Å), +130. With each relaxed and with the full k-points, this state lies 4.0 meV per Fe or Co atom below parallel spins. The list leaves out further states, from +28 up.", "This order ends lower than in the list, after a relaxation that strains the crystal by up to 3.1%.", "VASP gave no result for the gap in HSE06, so that hasn't been repeated."], "run_times": {"this_calculation": ["The learned potential PET-OMat, finite-difference Hessian to precondition DFT's relaxation, 8 runs: from 10 s (10 atoms) to 12 s (20 atoms) on 4 vCPUs, summing to 87 s."]}}], "notes_on_the_results": {"notes": ["The remaining notes are on the crystal's structure and ground state.", "The crystal's relaxation began in space group P4/mmm with 5 atoms in the primitive cell, and didn't keep that symmetry.", "The magnetic order is undecided, since the lowest states are too close to rank with confidence.", "Against the structure on which the magnetic orders were first compared, the lowest one's relaxation strains the crystal by up to 2.9%."]}, "run_times": {"this_property": ["Our DFT code, HSE06 single point with band energies (10 atoms, 5×5×5 k-mesh, bands at 11 k-points, spin-polarised): 38 s on 16 vCPUs (AMD EPYC).", "Our DFT code, HSE06 single point (10 atoms, 5×5×5 k-mesh, spin-polarised): 26 s on 16 vCPUs (AMD EPYC).", "Together these used 17 vCPU-minutes."]}}